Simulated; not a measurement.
{"formula": "Bi3RuO7", "space_group": "C222_1", "property": "band gap and magnetic moments under pressure", "method": {"name": "r²SCAN, from cells of slightly less and more volume with the shape and atoms relaxed, at 0 K", "program": "dft", "known_error": "In our tests of r²SCAN on nine mostly stiff crystals without moments, the gap's dE/d ln V was on average 1.0 eV from the measured one and its dE/dP 7 meV per GPa, though a soft crystal's error per GPa can be many times that, and those tests say nothing of a magnet's slopes."}, "notes": ["The slopes leave out spin–orbit coupling, which can change them.", "The remaining notes are on the crystal's structure and ground state.", "The magnetic orders were compared without spin–orbit coupling, which is strong on Ru, and can change which is lowest.", "r²SCAN can choose the wrong magnetic order, or give one to a crystal that really has none."], "caution": "Some of these results are doubtful; see the notes after them.", "structure": {"cell": {"a": 7.784, "b": 10.733, "c": 7.5}, "sites": [["Bi", "4a", 0.0438, 0, 0], ["Bi", "8c", 0.2354, 0.2629, 0.7585], ["Ru", "4a", 0.5012, 0, 0], ["O", "4b", 0, 0.1358, 0.25], ["O", "4b", 0, 0.5527, 0.25], ["O", "4b", 0, 0.862, 0.25], ["O", "8c", 0.1684, 0.3715, 0.0389], ["O", "8c", 0.1983, 0.3816, 0.4671]], "relaxed_in": "r²SCAN", "starting_structure": "a calculated one from the Alexandria database"}, "values": {"gap_slope_with_pressure_meV_per_GPa": -35.6, "gap_slope_with_log_volume_eV": 4.45, "least_direct_gap_slope_with_log_volume_eV": 3.38, "log_moment_slope_with_log_volume": 0.65, "hydrostatic_bulk_modulus_GPa": 125}, "ground_state": {"method": "r²SCAN", "program": "dft", "energy_above_hull_meV_per_atom": 14, "band_gap_eV": 0.38, "band_gap_with_spin_orbit_eV": 0.31, "magnetic_order": "antiferromagnetic"}, "notes_on_the_results": {"notes": ["With 1% less and more volume (steps of 0.01 in ln V), and the shape and atoms relaxed, in the same magnetic order, the pressure changes by +1.29 and −1.22 GPa, which is a bulk modulus of 125 GPa. Each 1% of volume changes a by 0.45%, b by 0.35% and c by 0.20%.", "The r²SCAN gap changes by −44 meV when squeezed and by +44 meV when stretched, so dE/d ln V is 4.45 eV and dE/dP is −35.6 meV per GPa.", "The least direct gap changes by −33 meV when squeezed and by +34 meV when stretched, so its dE/d ln V is 3.38 eV and its dE/dP is −27.0 meV per GPa.", "The integral of the spin density's size, which is 0.23 μB per atom, changes by −0.70% when squeezed and by +0.60% when stretched, so d ln m/d ln V is 0.65.", "Its elastic constants didn't settle whether the structure is mechanically stable, and these results are for it with its symmetry kept.", "The remaining notes are on the crystal's structure and ground state.", "The ground state's band edges weren't searched for again with spin–orbit coupling, so its gap with that may be too wide.", "Without a U, the gap in r²SCAN of a compound with moments on an open d shell can be several times too narrow."]}, "run_times": {"this_property": ["r²SCAN relaxation in a fixed cell, 6 runs (44 atoms, 72 k-points, spin-polarised): from 63 s (1 step) to 3.3 min (6 steps) on 16 vCPUs (AMD EPYC), summing to 13 min.", "r²SCAN single point with band energies, 3 runs (44 atoms, 72 k-points, bands at 35 k-points, spin-polarised): 89 to 97 s each on 16 vCPUs (AMD EPYC), summing to 4.6 min.", "Together these used 4.7 vCPU-hours."]}}